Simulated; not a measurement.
{"formula": "Er7C2NI12", "space_group": "P-1", "property": "effective masses", "method": {"name": "r²SCAN+rVV10 without spin–orbit coupling or phonons, as the bare bands' conductivity masses, averaged over each edge's carriers at 300 K", "program": "Our DFT code and BoltzTraP2 26.3.1"}, "notes": ["A carrier's mass is the harmonic mean over directions.", "The distance to the next band is the least at one k-point, among the states within 0.1 eV of the edge.", "A density-of-states mass gives the effective density of states at 300 K, and can lie under the conductivity mass where a band isn't parabolic.", "Real 4f levels, which are left out, can lie within the gap, and then take the place of a band edge.", "Coordinates of k are in the reciprocal axes of the conventional cell.", "The remaining notes are on the crystal's structure and ground state.", "Er is calculated as trivalent, with its 4f electrons held in the core, so their moment and levels are left out. Its PAW file is pslibrary's, regenerated with an added f projector that was set by agreement with VASP.", "The gap of a halide in r²SCAN+rVV10 is typically 25 to 35% too narrow, by our tests.", "The ground state's values with spin–orbit coupling are our DFT code's without it, plus the changes that VASP finds in r²SCAN, since our DFT code can't add it with our PAW files that hold 4f electrons in the core."], "caution": "Some of these results are doubtful; see the notes after them.", "structure": {"cell": {"a": 9.636, "b": 10.258, "c": 16.567, "alpha": 101.33, "beta": 92.92, "gamma": 112.88}, "sites": [["Er", "2i", 0.0195, 0.4315, 0.1795], ["Er", "2i", 0.0502, 0.2519, 0.6912], ["Er", "2i", 0.1426, 0.4521, 0.9804], ["Er", "2i", 0.1617, 0.5426, 0.3861], ["Er", "2i", 0.2188, 0.7591, 0.15], ["Er", "2i", 0.3676, 0.8841, 0.3558], ["Er", "2i", 0.4385, 0.5681, 0.2355], ["C", "2i", 0.1347, 0.6799, 0.2838], ["C", "2i", 0.2569, 0.6374, 0.2656], ["N", "2i", 0.059, 0.5484, 0.0841], ["I", "2i", 0.0444, 0.1402, 0.8509], ["I", "2i", 0.0651, 0.7537, 0.6966], ["I", "2i", 0.1114, 0.3994, 0.5492], ["I", "2i", 0.1592, 0.0297, 0.4126], ["I", "2i", 0.207, 0.8263, 0.9692], ["I", "2i", 0.229, 0.2871, 0.1093], ["I", "2i", 0.2915, 0.5347, 0.8127], ["I", "2i", 0.3232, 0.1509, 0.6625], ["I", "2i", 0.3755, 0.8013, 0.52], ["I", "2i", 0.4084, 0.427, 0.3754], ["I", "2i", 0.4543, 0.0615, 0.2307], ["I", "2i", 0.476, 0.6826, 0.0747]], "relaxed_in": "r²SCAN+rVV10", "starting_structure": "a measured one from the Crystallography Open Database"}, "values": {"electron_mass_mₑ": 1.7, "electron_masses_by_direction_mₑ": {"at 3° from [111]": 0.95, "at 21° from [11−1]": 1.5, "at 11° from [1−10]": 12}, "electron_density_of_states_mass_mₑ": 1.9, "effective_density_of_conduction_states_at_300_K_per_cm3": 6.6e+19, "conduction_bottom_at": "zone-boundary point k = (0.5, 0, −0.5)", "distance_to_the_next_conduction_band_eV": 0.14, "hole_mass_mₑ": 8.6, "hole_masses_by_direction_mₑ": {"at 2° from a": 3.8, "at 18° from the normal to the ac plane": 16, "at 4° from the normal to the ab plane": 41}, "hole_density_of_states_mass_mₑ": 6.1, "effective_density_of_valence_states_at_300_K_per_cm3": 3.8e+20, "valence_top_at": "zone-boundary point k = (0.5, 0, 0)", "distance_to_the_next_valence_band_eV": 0.0}, "ground_state": {"method": "r²SCAN+rVV10", "program": "our DFT code", "energy_above_hull_meV_per_atom": 0, "magnetic_order_without_4f_moments": "none"}, "notes_on_the_results": {"on_the_method": {"known_error": "We have no test on bands as narrow as its holes', whose masses depend strongly on the functional, and whose real carriers often hop as small polarons."}}, "run_times": {"this_property": ["Our DFT code, r²SCAN+rVV10 single point with band energies, 5 runs (44 atoms, 8 k-points): from 74 s (bands at 26 k-points) to 8.8 min (bands at 274 k-points) on 16 vCPUs, summing to 30 min.", "BoltzTraP2, band interpolation and Boltzmann transport (44 atoms, 6 bands, 470 irreducible k-points): 4 s on 4 vCPUs (AMD EPYC).", "Together these used 7.9 vCPU-hours."]}}